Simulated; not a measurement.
{"formula": "Sr2RhAs", "space_group": "P2_1/m", "property": "band gap", "method": {"name": "HSE06, without phonons or spin–orbit coupling, but for the values that name the coupling", "program": "dft", "known_error": "In our tests on 13 compounds of Ru, Rh or Os without moments, to which it gave under 2.3 eV, HSE06's gap was always wider than the measured one, by 0.35 eV on average."}, "notes": ["HSE06's band edges were sought on its k-mesh, at points where the ground state's bands lie at or near their edges, and where its own levels pointed to a narrower gap. So a place that symmetry doesn't fix is usually taken from those bands, and is only rough.", "The change that spin–orbit coupling makes to the gap is from HSE06 made self-consistent with it.", "Coordinates of k are in the reciprocal axes of the conventional cell."], "caution": "The crystal's structure or ground state is in some doubt; see the notes after the results.", "structure": {"cell": {"a": 5.541, "b": 4.618, "c": 8.562, "beta": 100.78}, "sites": [["Sr", "2e", 0.2136, 0.25, 0.4339], ["Sr", "2e", 0.7249, 0.25, 0.9203], ["Rh", "2e", 0.1867, 0.25, 0.7705], ["As", "2e", 0.6786, 0.25, 0.2702]], "relaxed_in": "r²SCAN+rVV10", "starting_structure": "a calculated one from the Alexandria database"}, "values": {"band_gap_eV": 0.18, "gap_type": "indirect", "valence_top_at": "Γ", "conduction_bottom_at": "near k = (0.44, 0.47, −0.1)", "least_direct_gap_eV": 0.34, "least_direct_gap_at": "zone-boundary point k = (0.5, 0.5, 0)", "band_gap_with_spin_orbit_eV": 0.19, "least_direct_gap_with_spin_orbit_eV": 0.32}, "ground_state": {"method": "r²SCAN+rVV10", "program": "dft", "energy_above_hull_meV_per_atom": 132, "band_gap_eV": 0.0, "magnetic_order": "none"}, "notes_on_the_results": {"notes": ["The remaining notes are on the crystal's structure and ground state.", "The ground state's bands, in r²SCAN+rVV10, touch or overlap only slightly, and that functional can close a real gap."]}, "run_times": {"this_property": ["HSE06 single point with band energies, 11 runs (8 atoms): from 13 s (36 k-points, bands at 5 k-points) to 41 s (80 k-points, bands at 9 k-points) on 16 vCPUs, summing to 4.2 min.", "r²SCAN+SOC single point with band energies (8 atoms, 120 k-points, with a search for the band edges over many further k-points): 14 s on 16 vCPUs (AMD EPYC).", "HSE06+SOC single point with band energies, 5 runs (8 atoms, 50 k-points): from 2.2 min (bands at 7 k-points) to 4.5 min (bands at 3 k-points) on 16 vCPUs, summing to 17 min.", "r²SCAN single point (8 atoms, 50 k-points): 8 s on 4 vCPUs (Intel Xeon).", "r²SCAN single point (8 atoms, 432 k-points): 17 s on 16 vCPUs (Intel Xeon).", "r²SCAN single point with band energies (8 atoms, 210 k-points, bands at 304 k-points): 7 s on 16 vCPUs (AMD EPYC).", "r²SCAN single point with band energies, 2 runs (8 atoms, 210 k-points): 21 s (bands at 20 k-points) and 22 s (bands at 15 k-points) on 4 vCPUs (Intel Xeon).", "Together these used 5.8 vCPU-hours."]}}